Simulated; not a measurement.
{"material": "amorphous Ta₆₀Hf₃₅N₅", "nominal_atomic_percent": {"Hf": 35.0, "N": 5.0, "Ta": 60.0}, "how_its_cells_were_made": "The learned potential PET-MAD-S 1.6 cooled 6 melts of about 100 atoms (starting temperature 4500 K) at 99 to 300 K/ps, with its pressure corrected to DFT's, to 45% of their starting temperature, and then to 300 K in a few ps. VASP, in r²SCAN at one k-point, without spin, then relaxed each glass's atoms and volume at 0 K. Springs keep nitrogen atoms from pairing while a cell is hot, so a real melt might lose that nitrogen as gas. So fast a quench leaves more disorder than a real glass has, and the composition may really crystallise or unmix.", "cell": "Number 6 of 6. One cell's values scatter about the glass's.", "atoms_in_the_cell": {"Hf": 35, "N": 5, "Ta": 59}, "structure": {"method": "A learned potential's quench, relaxed in r²SCAN by VASP.", "cubic_cell_side_angstrom": 12.401, "positions_angstrom": {"Hf": [[2.13, 0.07, 7.37], [4.51, 12.39, 2.18], [6.15, 2.09, 3.71], [10.63, 4.07, 3.47], [7.1, 6.61, 10.1], [12.22, 8.28, 9.48], [12.3, 2.12, 7.94], [5.1, 8.64, 11.98], [6.02, 11.07, 4.62], [4.08, 1.1, 11.6], [7.5, 8.86, 6.54], [2.97, 2.57, 2.93], [8.37, 2.91, 2.07], [6.1, 7.87, 4.1], [5.42, 3.65, 10.78], [4.1, 5.21, 4.4], [10.07, 9.14, 1.63], [10.04, 7.09, 11.65], [4.78, 7.9, 8.88], [3.0, 10.53, 4.86], [8.15, 3.89, 5.53], [4.9, 11.24, 7.27], [9.36, 2.23, 8.14], [11.56, 11.09, 8.01], [3.92, 7.96, 6.16], [6.62, 0.86, 9.67], [11.08, 0.71, 10.78], [6.86, 1.24, 6.62], [8.9, 11.55, 6.44], [8.96, 12.01, 0.37], [6.69, 9.93, 9.26], [2.39, 3.14, 6.34], [0.16, 1.87, 4.74], [0.57, 9.45, 2.93], [1.46, 5.92, 6.34]], "N": [[4.78, 10.5, 0.96], [2.09, 2.1, 8.25], [7.43, 4.37, 10.55], [0.11, 0.39, 6.74], [7.32, 7.63, 8.28]], "Ta": [[4.89, 6.53, 1.7], [3.76, 11.1, 9.91], [6.62, 1.34, 0.57], [11.98, 11.39, 0.8], [2.68, 3.43, 12.12], [2.36, 9.62, 8.11], [4.36, 5.07, 8.07], [12.17, 6.47, 1.75], [11.71, 6.92, 4.38], [10.42, 4.31, 0.34], [11.13, 7.35, 7.06], [4.09, 9.24, 2.48], [2.13, 6.76, 8.77], [12.24, 3.22, 10.94], [9.35, 8.8, 8.8], [6.77, 10.34, 1.81], [9.5, 4.66, 10.08], [8.49, 2.53, 11.3], [1.34, 1.07, 0.43], [7.52, 5.08, 0.21], [2.4, 7.76, 0.92], [0.86, 8.81, 6.02], [0.46, 3.52, 1.48], [5.27, 3.39, 6.07], [2.52, 5.22, 1.69], [0.27, 11.45, 5.22], [8.93, 6.76, 4.98], [10.94, 1.59, 1.44], [4.32, 2.03, 8.39], [5.84, 11.36, 11.78], [0.79, 5.9, 11.47], [0.89, 10.95, 10.48], [7.39, 7.7, 1.41], [9.36, 6.15, 2.21], [6.83, 5.11, 3.23], [9.68, 1.65, 4.92], [11.23, 4.33, 6.14], [2.61, 10.63, 0.43], [3.76, 6.03, 11.2], [8.01, 9.31, 11.63], [0.1, 8.76, 12.38], [11.98, 5.22, 8.76], [10.58, 10.16, 11.03], [8.93, 5.95, 7.73], [5.21, 3.7, 1.33], [2.14, 3.96, 9.38], [2.46, 8.54, 10.73], [3.95, 0.84, 5.22], [6.42, 6.15, 6.55], [10.69, 11.79, 3.4], [1.02, 4.59, 4.02], [7.02, 3.79, 8.45], [8.09, 0.06, 3.2], [1.53, 12.24, 2.79], [1.65, 1.21, 10.13], [8.93, 11.69, 9.54], [10.64, 9.48, 5.38], [2.26, 7.29, 3.78], [8.44, 9.69, 3.91]]}}, "density": {"method": "The volume that VASP's r²SCAN gave after the learned potential's quench.", "known_error": "Against 31 measured amorphous metals it was 3% high on average, and its root-mean-square error in a change was 9%.", "g_per_cm3": 14.8}, "resistivity": {"method": "Calculated by the Kubo–Greenwood formula, in r²SCAN without spin, by our plane-wave PAW DFT code, at 500 eV on a shifted 3×3×3 mesh. The formula's delta function is broadened to a half-width of 0.1 eV at 1/e of its height. The conductivity is averaged over the axes. The structure is VASP's relaxed one, with no thermal motion, so the temperature enters only by the Fermi function. Spin–orbit coupling, localisation beyond the cell, and a real sample's impurities, voids and surfaces are left out.", "known_error": "It narrowly missed our bar on 93 measured amorphous metals with under 40% of Mn, Fe and Co. It was about 10% low on average, and the root-mean-square error of the logarithm was 26% (32% among films), against 53% for one constant. By a split made afterwards, the 71 that are based on transition metals give 21% against 28%, with 83% of clearly different pairs in the right order, where our bar is 85%. All ten that measure over 300 µΩ cm came out at 0.4 to 0.7 of that. Only one of the 93 held nitrogen, and none was a boride or phosphide of an early transition metal.", "at_300_k_microohm_cm": 155.0, "at_other_broadenings_microohm_cm": {"0.05 eV": 153.0, "0.2 eV": 156.0, "0.4 eV": 151.0}, "notes_on_the_results": {"cautions": ["Among the checked alloys that were calculated at 100 to 200 µΩ cm, one constant did as well as this method (22%), so a small difference from another such alloy may not be real."]}}, "density_of_states": {"method": "Our sums over the same levels, in r²SCAN without spin, by our plane-wave PAW DFT code, each broadened by exp(−x²/s²) with s = 0.15 eV, and counting both spins.", "known_error": "It wasn't checked against measurements. A measured Sommerfeld coefficient is larger than the bare one, by the electrons' coupling to vibrations and spins.", "at_the_fermi_level_per_ev_and_atom": 0.87}, "run_times": ["r²SCAN ground state and Kubo–Greenwood sums in our DFT code (99 atoms): 616 s on 16 vCPUs (AMD EPYC)."]}